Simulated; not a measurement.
{"material": "GaN with In on 33.3% of the cation sites, as a (0001) film at -1% biaxial strain", "wanted": "its permittivity, stiffness and piezoelectric constants", "series": ["GaN with 16 X on cation sites, in a cell of 48 formula units, as a film at -1% strain: the element X changes", "GaN with n In on cation sites, in a cell of 48 formula units, as a film at -1% strain: the number n changes", "GaN with 16 In on cation sites, in a cell of 48 formula units, as a film: the strain changes"], "method": "Plane-wave PAW DFT in our DFT code, at 0 K, in a neutral periodic cell of 48 formula units, Ga32In16N48, with a smooth cutoff centred at 570 eV (510 in HSE06). Structures were searched with the learned potential PET-MAD, and relaxed on the forces of r²SCAN+rVV10. The cations are in one fixed quasi-random arrangement. The film is a bulk cell with no surfaces, whose plane is held at this strain from the same composition's stress-free wurtzite phase (positive is tensile). Its height is free. Values in r²SCAN, PBEsol and LDA are each relaxed again in that functional, on its own lattice. Gaps are between the last filled and the first empty level on four k-points that include Γ, after a search for lower electronic states, and HSE06's are on the r²SCAN+rVV10 structures. Optical permittivities and Born charges are by perturbation theory, on k-points that our DFT code refines. The ions' harmonic response, the stiffness and the Berry phases are by finite differences on a shifted 2×2×2 k-mesh.", "definitions": "Permittivities are relative and at fixed strain, stiffnesses are at fixed field, and piezoelectric constants are the proper ones. All are those of one domain, with no part from moving walls, hopping defects or a change of phase. Axis 3 is c, from a cation to the anion that it bonds along c, and the tensors are averaged about it. d33f = e33/C33 and e31f = e31 − e33·C13/C33 are a clamped film's, kt² = e33²/(e33² + ε₀·ε33·C33), and the sound speed is the longitudinal one at open circuit. Stiffnesses are the slopes of the stress in the strained state, and C13 is that of σ3. The effective polar frequency is that at which one vibration with all the Born charges' strength would give the ions' part of the permittivity. The shifts are means along axis 3, for a field or a strain along it, and linearity is tested only there. Coordinations are Hoppe's effective ones.", "known_errors": ["Mean errors of r²SCAN+rVV10 against measurements at room temperature, with marks that were set beforehand: undoped wurtzites' stiffness, 5% on 15 values (mark 10%); undoped wurtzites' piezoelectric constants, 17% on 6 values (mark 20%); undoped wurtzites' static permittivity, 8% on 5 values (mark 15%); d33 in wurtzite alloys other than AlScN, 57% on 4 values (mark 30%), which misses; their gain in d33, 37% on 6 changes with doping (mark 50%); wurtzites' optical permittivity, 12% on 11 values (mark 10%) and 37% on 5 changes with doping (mark 50%), which misses.", "For GaN alone, the sizes were off by these amounts: static permittivity +0 to +1% (2 values); stiffness −2 to +5% (5 values); optical permittivity +1% (1 value).", "Most alloys' measured values are films' or resonators', and laboratories differ by up to about half, so that error may not all be the method's. Strained films, GaN's piezoelectric constants and hosts other than AlN, GaN and ZnO weren't checked against measurements.", "Against denser k-meshes, in three alloys, the semilocal permittivities, stiffnesses and e33 moved by 0.2% at most, and the shears' e by under 2%.", "In 8 polar cells VASP, along our DFT code's patterns of shifts, differed on average by 12.6% in the ions' part of ε33, 1.2% in e33 and 0.3% in C33.", "In 12 nitride alloys, the standard deviation between two or three quasi-random arrangements was 0 to 8% in e33, 1 to 12% in d33f and 0 to 5% in ε33."], "phases": {"wurtzite": {"static_permittivity_33": {"r²SCAN+rVV10": 11.68, "r²SCAN": 11.8, "PBEsol": 12.59, "LDA": 11.96}, "static_permittivity_11": {"r²SCAN+rVV10": 10.41, "r²SCAN": 10.48, "PBEsol": 11.25, "LDA": 10.72}, "optical_permittivity_33": {"r²SCAN+rVV10": 6.33, "r²SCAN": 6.32, "PBEsol": 7.05, "LDA": 6.74}, "optical_permittivity_11": {"r²SCAN+rVV10": 6.05, "r²SCAN": 6.04, "PBEsol": 6.76, "LDA": 6.45}, "e33_C_per_m2": {"r²SCAN+rVV10": 0.85, "r²SCAN": 0.78, "PBEsol": 0.79, "LDA": 0.86}, "e31_C_per_m2": {"r²SCAN+rVV10": -0.6, "r²SCAN": -0.57, "PBEsol": -0.59, "LDA": -0.62}, "e15_C_per_m2": {"r²SCAN+rVV10": -0.42, "r²SCAN": -0.39, "PBEsol": -0.39, "LDA": -0.43}, "d33f_pm_per_V": {"r²SCAN+rVV10": 2.45, "r²SCAN": 2.28, "PBEsol": 2.38, "LDA": 2.41}, "e31f_C_per_m2": {"r²SCAN+rVV10": -0.86, "r²SCAN": -0.8, "PBEsol": -0.82, "LDA": -0.88}, "thickness_coupling_kt2_percent": {"r²SCAN+rVV10": 2.0, "r²SCAN": 1.7, "PBEsol": 1.7, "LDA": 1.9}, "C33_GPa": {"r²SCAN+rVV10": 348, "r²SCAN": 343, "PBEsol": 331, "LDA": 355}, "C11_GPa": {"r²SCAN+rVV10": 316, "r²SCAN": 314, "PBEsol": 300, "LDA": 319}, "C12_GPa": {"r²SCAN+rVV10": 140, "r²SCAN": 136, "PBEsol": 132, "LDA": 142}, "C13_GPa": {"r²SCAN+rVV10": 105, "r²SCAN": 100, "PBEsol": 98, "LDA": 106}, "C44_GPa": {"r²SCAN+rVV10": 74, "r²SCAN": 75, "PBEsol": 71, "LDA": 74}, "sound_speed_along_c_km_per_s": {"r²SCAN+rVV10": 7.33, "r²SCAN": 7.29, "PBEsol": 7.15, "LDA": 7.32}, "gap_eV": {"r²SCAN+rVV10": 1.31, "r²SCAN": 1.32, "PBEsol": 0.92, "LDA": 1.09, "HSE06": 2.14}, "lattice_constants_A": {"r²SCAN+rVV10": [3.262, 5.382], "r²SCAN": [3.271, 5.393], "PBEsol": [3.266, 5.391], "LDA": [3.235, 5.345]}, "what_explains_them_in_r²SCAN+rVV10": {"c_over_a": 1.65, "mean_u": 0.3745, "least_and_most_buckling_of_a_column_A": [0.54, 0.77], "volume_per_cation_site_A3": 24.8, "density_g_per_cm3": 6.612, "by_element": {"Ga": {"coordination": 4.0, "bond_A": 1.951, "bader_charge_e": 1.66, "born_charge_11_33_e": [2.67, 2.82], "shift_against_N_pm_per_MV_per_cm": 0.23, "shift_against_N_pm_per_percent_of_strain": 0.68}, "In": {"coordination": 4.0, "bond_A": 2.121, "bader_charge_e": 1.56, "born_charge_11_33_e": [2.78, 2.95], "shift_against_N_pm_per_MV_per_cm": 0.3, "shift_against_N_pm_per_percent_of_strain": 1.4}, "N": {"coordination": 3.8, "bond_A": 1.99, "bader_charge_e": -1.63, "born_charge_11_33_e": [-2.71, -2.86]}}, "mean_stress_in_the_plane_GPa": -3.8, "effective_polar_frequency_11_33_per_cm": [529, 505], "ions'_part_of_the_permittivity_33": {"linear": 5.35, "between fields of ±1 MV/cm": 5.35}, "with_the_ions_clamped": {"e33_C_per_m2": -0.88, "C33_GPa": 420}, "ions'_part_of_e33_C_per_m2": {"linear": 1.73, "between strains of ±0.5%": 1.73}}}}, "changes": {"from": "GaN with In on 33.3% of the cation sites, as a (0001) film at 0% biaxial strain", "the wurtzite phase's static permittivity along c": {"r²SCAN+rVV10": -0.17, "r²SCAN": -0.16, "PBEsol": -0.21, "LDA": -0.19, "methods_agree_on_the_sign": "yes"}, "the wurtzite phase's e33, in C/m²": {"r²SCAN+rVV10": -0.13, "r²SCAN": -0.13, "PBEsol": -0.12, "LDA": -0.12, "methods_agree_on_the_sign": "yes"}, "the wurtzite phase's d33 with its plane clamped, in pm/V": {"r²SCAN+rVV10": -0.54, "r²SCAN": -0.54, "PBEsol": -0.54, "LDA": -0.51, "methods_agree_on_the_sign": "yes"}, "the wurtzite phase's thickness coupling kt², in %": {"r²SCAN+rVV10": -0.7, "r²SCAN": -0.7, "PBEsol": -0.6, "LDA": -0.7, "methods_agree_on_the_sign": "yes"}, "the wurtzite phase's C33, in GPa": {"r²SCAN+rVV10": 20, "r²SCAN": 19, "PBEsol": 18, "LDA": 20, "methods_agree_on_the_sign": "yes"}}, "r²SCAN+rVV10_structure_of_the_wurtzite_phase": {"cell_A": [[9.787, 0.0, 0.0], [0.0, 11.301, 0.0], [0.0, 0.0, 10.763]], "fractional_positions": {"Ga": "0.9978 0.0084 0.9970; 0.1638 0.2466 0.9991; 0.9974 0.1615 0.2471; 0.9943 0.0065 0.4997; 0.1570 0.2508 0.5003; 0.9952 0.1679 0.7489; 0.1601 0.4135 0.7505; 0.9959 0.6720 0.2585; 0.1592 0.9239 0.2517; 0.9927 0.4977 0.5079; 0.9939 0.6668 0.7445; 0.1579 0.9201 0.7504; 0.3314 0.1671 0.2554; 0.5049 0.4117 0.2504; 0.5082 0.2497 0.4926; 0.3355 0.4960 0.0013; 0.5035 0.7459 0.9956; 0.5052 0.9198 0.2546; 0.5105 0.7520 0.5046; 0.5061 0.9138 0.7459; 0.8322 0.2473 0.9935; 0.6706 0.1628 0.2562; 0.6727 0.9990 0.4999; 0.8333 0.2481 0.5028; 0.6727 0.1632 0.7419; 0.8328 0.4144 0.7468; 0.6641 0.5001 0.9958; 0.8372 0.9209 0.2562; 0.6727 0.5007 0.5040; 0.8318 0.7516 0.5035; 0.6730 0.6688 0.7468; 0.8372 0.9196 0.7432", "In": "0.1640 0.4117 0.2501; 0.9971 0.4939 0.9937; 0.1601 0.7532 0.0027; 0.1606 0.7541 0.4993; 0.3341 0.9960 0.0058; 0.5038 0.2522 0.0078; 0.3362 0.0020 0.4958; 0.3309 0.1653 0.7453; 0.5061 0.4144 0.7490; 0.3375 0.6704 0.2457; 0.3356 0.4953 0.4984; 0.3332 0.6702 0.7542; 0.6690 0.9993 0.0005; 0.8311 0.4117 0.2536; 0.8320 0.7538 0.9984; 0.6671 0.6683 0.2533", "N": "0.9969 0.0012 0.1828; 0.1639 0.2344 0.1823; 0.9951 0.1683 0.4329; 0.1496 0.4131 0.4464; 0.9989 0.0058 0.6827; 0.1507 0.2533 0.6821; 0.9988 0.1714 0.9335; 0.1785 0.4076 0.9348; 0.9973 0.5154 0.1896; 0.1536 0.7597 0.2020; 0.9846 0.6582 0.4398; 0.1505 0.9292 0.4301; 0.9974 0.4998 0.6916; 0.1517 0.7575 0.6966; 0.9971 0.6635 0.9208; 0.1527 0.9270 0.9304; 0.3346 0.0000 0.2072; 0.5028 0.2440 0.2060; 0.3310 0.1844 0.4375; 0.5187 0.4129 0.4332; 0.3328 0.9832 0.6938; 0.5139 0.2408 0.6731; 0.3255 0.1711 0.9416; 0.5000 0.4264 0.9434; 0.3454 0.4907 0.1840; 0.5050 0.7677 0.1746; 0.3483 0.6756 0.4441; 0.5166 0.9116 0.4356; 0.3203 0.4926 0.6935; 0.5143 0.7529 0.6846; 0.3401 0.6605 0.9532; 0.5017 0.9030 0.9258; 0.6698 0.0005 0.2001; 0.8325 0.2362 0.1788; 0.6721 0.1633 0.4385; 0.8321 0.4127 0.4519; 0.6696 0.9987 0.6840; 0.8339 0.2496 0.6853; 0.6746 0.1706 0.9228; 0.8175 0.4081 0.9300; 0.6571 0.4949 0.1768; 0.8434 0.7609 0.1962; 0.6701 0.6651 0.4508; 0.8359 0.9166 0.4403; 0.6805 0.5074 0.6840; 0.8341 0.7544 0.6864; 0.6592 0.6603 0.9299; 0.8467 0.9259 0.9232"}}, "run_times": ["one phase's search with PET-MAD, and its r²SCAN+rVV10 relaxations in our DFT code (96 atoms): 181 s on 4 vCPUs (AMD EPYC).", "one phase's search with PET-MAD, and its r²SCAN+rVV10 relaxations in our DFT code (96 atoms): 119 s on 8 vCPUs (AMD EPYC).", "one phase's r²SCAN+rVV10 relaxations in our DFT code as a clamped film, with starts and steps from PET-MAD (96 atoms): 210 s on 8 vCPUs (Intel Xeon).", "r²SCAN+rVV10 relaxations and responses to fields and strains, for 1 phase, in our DFT code (96 atoms): 6,818 s on 16 vCPUs (Intel Xeon).", "the phases relaxed again in r²SCAN, in our DFT code, with steps from PET-MAD (96 atoms): 97 s on 8 vCPUs (AMD EPYC).", "r²SCAN relaxations and responses to fields and strains, for 1 phase, in our DFT code (96 atoms): 5,788 s on 16 vCPUs (Intel Xeon 6975P-C).", "the phases relaxed again in PBEsol, in our DFT code, with steps from PET-MAD (96 atoms): 42 s on 8 vCPUs (AMD EPYC).", "PBEsol relaxations and responses to fields and strains, for 1 phase, in our DFT code (96 atoms): 2,847 s on 16 vCPUs (AMD EPYC).", "the phases relaxed again in LDA, in our DFT code, with steps from PET-MAD (96 atoms): 64 s on 8 vCPUs (AMD EPYC).", "LDA relaxations and responses to fields and strains, for 1 phase, in our DFT code (96 atoms): 68 s on one H100.", "HSE06 single points in our DFT code, with a search for lower electronic states (96 atoms): 29 s on one H100."]}